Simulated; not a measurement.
{"formula": "Pa2O2Se", "space_group": "P-3m1", "property": "electric field gradients and quadrupole couplings", "method": {"name": "r²SCAN", "program": "dft", "known_error": "In our tests on 74 crystals, none a known magnet or with a U, 83 quadrupole couplings lay typically 10% from the measured ones, but small ones can be far off, and in four salts with nearly degenerate d orbitals Fe's Mössbauer splittings were mostly 1.6 to 3 times too large."}, "notes": ["The gradients are for atoms at rest. Vzz is the tensor's principal value of largest size. A coupling is the size of eQVzz/h, for the isotope's tabulated quadrupole moment Q (Stone, IAEA, INDC(NDS)-0833, 2021).", "Spin–orbit coupling is left out, which can move the gradients at and beside Pa. In our tests it moved some heavy elements' by next to nothing, and Bi's in Bi₂Se₃ by over half.", "The gradients are those of the magnetic state, whose order, uneven filling of the orbitals or slight distortion can give a site a gradient or an asymmetry that the structure's symmetry forbids. Where it makes a site's atoms differ, the largest is given. An NQR line leaves out the hyperfine field of that order, which would split it.", "The remaining notes are on the crystal's structure and ground state.", "Few compounds of Pa have been made, so a missing competing phase is likelier than usual.", "A partly filled 5f shell has several states in r²SCAN, and a calculation can end in one that is up to 0.1 eV per atom above the lowest, with another gap and another ranking of the magnetic orders."], "caution": "Some of these results are doubtful; see the notes after them.", "structure": {"cell": {"a": 3.892, "c": 6.825}, "sites": [["Pa", "2d", "1/3", "2/3", 0.2859], ["O", "2d", "1/3", "2/3", 0.6264], ["Se", "1a", 0, 0, 0]], "relaxed_in": "r²SCAN", "starting_structure": "a calculated one from the Alexandria database"}, "values": {"sites": {"Pa": {"Vzz_1e21_V_per_m2": null}, "O": {"Vzz_1e21_V_per_m2": 0.25, "asymmetry": 0.04, "Vzz_axis": "along c (towards a neighbouring Pa)", "isotope": "17O", "quadrupole_coupling_size_MHz": 0.154, "highest_NQR_line_MHz": 0.046}, "Se": {"Vzz_1e21_V_per_m2": 3.25, "asymmetry": 0.09}}}, "ground_state": {"method": "r²SCAN", "program": "dft", "energy_above_hull_meV_per_atom": 0, "magnetic_order": "antiferromagnetic"}, "notes_on_the_results": {"notes": ["In 10²¹ V/m², Vzz comes out as +11.4 (asymmetry 0.04) at Pa. That isn't given as a value, since the f shell may be partly filled, and this calculation can't be relied on for which of its orbitals are filled.", "By Löwdin's projections, O's p orbital along the axis of Vzz holds 1.59 electrons, and the two across it 1.58 each on average. These counts move charge from anions to cations, so they compare only between sites with like neighbours, and to about 0.03 electron. In our tests an imbalance of under 0.2 electron followed the gradient poorly.", "At Se, a coarser mesh of k-points may change the gradient by up to a quarter, or by 0.04 × 10²¹ V/m² where it is small.", "The remaining notes are on the crystal's structure and ground state.", "The ground state's moments on protactinium are the spins alone, without the orbital moments that spin–orbit coupling brings. The real moments on protactinium, and their order, may be quite different, or they may vanish.", "Only some starts reach its moments, and DFT often gives such a metal moments that the real one lacks, so this one's may not be real.", "r²SCAN puts the filled 5f levels of protactinium too high and the empty ones too low, which can close a gap. Such salts are usually insulators, so the real crystal may well have a gap.", "Spin–orbit coupling takes the ground state's density of states at the Fermi level from 0.71 to 1.28 per eV per atom. So large a change may come from a sharp peak, and is then unreliable.", "Spin–orbit coupling takes the ground state's largest spin moment from 0.33 to 0.08 μB."]}, "run_times": {"this_property": ["r²SCAN single point with electric field gradients, 2 runs (10 atoms, spin-polarised): 77 s (1,024 k-points) and 3.7 min (2,160 k-points) on 16 vCPUs (Intel Xeon).", "r²SCAN single point (10 atoms, 768 k-points, spin-polarised): 83 s on 16 vCPUs (Intel Xeon).", "Together these used 1.7 vCPU-hours."]}}